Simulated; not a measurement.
{"formula": "NdSmCl3", "space_group": "C2/m", "property": "band gap", "method": {"name": "HSE06, without phonons or spin–orbit coupling", "program": "our DFT code", "known_error": "In our tests on six semiconductors with 4f electrons in the core, HSE06's gap was narrower than the measured one, mostly an edge of absorption, by 0.35 eV on average and by up to 0.6."}, "notes": ["HSE06's band edges were sought on its k-mesh, at points where the ground state's bands lie at or near their edges, and where its own levels pointed to a narrower gap. So a place that symmetry doesn't fix is usually taken from those bands, and is only rough.", "Real 4f levels can lie within the gap, and absorb light below it.", "Coordinates of k are in the reciprocal axes of the conventional cell.", "The remaining notes are on the crystal's structure and ground state.", "Nd and Sm are calculated as trivalent, with their 4f electrons held in the core, so those moments and levels are left out. Their PAW files are pslibrary's, regenerated with an added f projector that was set by agreement with VASP."], "structure": {"cell": {"a": 15.258, "b": 3.961, "c": 10.321, "beta": 117.07}, "sites": [["Nd", "4i", 0.1392, 0, 0.2961], ["Sm", "4i", 0.4082, 0, 0.0538], ["Cl", "4i", 0.0525, 0, 0.7355], ["Cl", "4i", 0.2304, 0, 0.1155], ["Cl", "4i", 0.3457, 0, 0.4873]], "relaxed_in": "r²SCAN+rVV10", "starting_structure": "a calculated one from the Alexandria database"}, "values": {"band_gap_eV": 1.11, "gap_type": "indirect", "valence_top_at": "near k = (0.04, 0.36, −0.26)", "conduction_bottom_at": "near k = (0.74, 0.41, 0.05)", "least_direct_gap_eV": 1.15, "least_direct_gap_at": "zone-boundary point k = (1, 0, −0.5)"}, "ground_state": {"method": "r²SCAN+rVV10", "program": "our DFT code", "energy_above_hull_meV_per_atom": 0, "band_gap_eV": 0.65, "magnetic_order_without_4f_moments": "none"}, "notes_on_the_results": {"notes": ["The remaining notes are on the crystal's structure and ground state.", "Sm's empty 4f level may really lie below the conduction band, and narrow the gap. Sm is really divalent in salts such as its diiodide, but is held trivalent here. This crystal's salt-forming anions can't take three electrons from each Sm, so it may really hold Sm²⁺, with another gap, volume and energy, or lie above a mixture that does. Nd is really divalent in salts such as its diiodide, but is held trivalent here. This crystal's salt-forming anions can't take three electrons from each Nd, so it may really hold Nd²⁺, with another gap, volume and energy, or lie above a mixture that does."]}, "run_times": {"this_property": ["Our DFT code, HSE06 single point with band energies (10 atoms, 81 k-points, bands at 10 k-points): 15 min on 16 vCPUs (Intel Xeon)."]}}